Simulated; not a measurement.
{"formula": "NaIr2Ga2", "space_group": "P4/mbm", "property": "plasma frequency and Fermi velocity", "method": {"name": "r²SCAN", "program": "The DFT code and BoltzTraP2 26.3.1", "known_error": "In our tests on 28 metals, its plasma frequencies missed the measured ones by 13% in the median and were mostly too high, most of all in the magnets Fe and FeSn, at 1.7 and 2.6 times the measured."}, "notes": ["BoltzTraP2 interpolated the bands from 150 irreducible k-points. The sums over the Fermi surface are at 300 K, without spin–orbit coupling. The plasma frequency is Drude's, unscreened. All electrons are taken to have one mean free path λ, which isn't calculated. Correlations that make electrons heavier are left out."], "structure": {"cell": {"a": 7.367, "c": 2.847}, "sites": [["Na", "2a", 0, 0, 0], ["Ir", "4h", 0.1502, 0.6502, 0.5], ["Ga", "4g", 0.3555, 0.8555, 0]], "relaxed_in": "r²SCAN", "starting_structure": "a calculated one from the Open Quantum Materials Database"}, "values": {"plasma_frequency_eV": 4.09, "rms_fermi_velocity_1e5_m_per_s": 6.83, "resistivity_times_mean_free_path_1e-16_ohm_m2": 20.8, "lowest_plasma_frequency_eV": 3.95, "highest_plasma_frequency_eV": 4.36, "resistivity_times_mean_free_path_along_best_axis_1e-16_ohm_m2": 16.8, "resistivity_times_mean_free_path_along_worst_axis_1e-16_ohm_m2": 23.6}, "ground_state": {"method": "r²SCAN", "program": "dft", "energy_above_hull_meV_per_atom": 0, "magnetic_order": "none"}, "notes_on_the_results": {"notes": ["The plasma frequency is 3.95 eV in the ab plane and 4.36 along c, with a root mean square of 4.09. On their own k-mesh, these sums have 0.21 states per eV and atom at the Fermi level.", "The resistivity times λ is 23.6 × 10⁻¹⁶ Ω m² in the ab plane and 16.8 along c, with a harmonic mean of 20.8."]}, "run_times": {"this_property": ["r²SCAN single point with band energies (10 atoms, 288 k-points, bands at 66 k-points): 21 s on 4 vCPUs (Intel Xeon).", "r²SCAN single point with band energies, 2 runs (10 atoms, 288 k-points): 11 s (bands at 150 k-points) and 22 s (bands at 320 k-points) on 16 vCPUs (Intel Xeon).", "BoltzTraP2, band interpolation and Boltzmann transport, 2 runs (10 atoms, 8 bands): 5 s (150 irreducible k-points) and 8 s (66 irreducible k-points) on 4 vCPUs (AMD EPYC).", "Together these used 11 vCPU-minutes."]}}